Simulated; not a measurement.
{"property": "XPS core-level shifts at a defect", "host": "wurtzite GaN", "formula": "GaN", "space_group": "P6_3mc", "defect": "Ge on a site of Ga next to an interstitial H", "symbol": "Ge_Ga–H_i(0)", "charge": 0, "series": ["Core-level shifts of Ge in wurtzite GaN", "Core-level shifts of the host's atoms around a guest on a site of Ga next to an interstitial H in wurtzite GaN"], "method": "Every value is calculated by DFT, and not measured, in the plane-wave PAW program VASP 6.6.1. The cell has 156 sites, on a lattice from r²SCAN in our DFT code, with one mean-value k-point, a cutoff of 410 eV, a finer grid for the density than usual and the PAW files Ga_d_GW, Ge_d_GW, H and N. The start is the lowest state of this charge in an earlier search of many sites, shapes and spins, in r²SCAN and HSE06. Its relaxation is in the meta-GGA r²SCAN, as a closed shell. That state's bonds, charges and core levels are used to choose at most three atoms, within 5.5 Å of the defect. On that structure, r²SCAN, the screened hybrid HSE06 and the GGA PBEsol give each one's binding energy as the difference of two total energies (ΔSCF), without and with a whole core hole. Its electron leaves the cell, the valence electrons relax, and the atoms and the other core electrons are held. The hole has no spin, and there is no spin–orbit coupling. Such an energy holds a constant of the PAW file, so only its shift is given, from a reference in the same supercell. Our own code aligns each cell with the perfect one by its far atoms' core levels, and takes out the potential of a charged defect's images, as Kumagai and Oba's point charges (Phys. Rev. B 89, 195205) in the crystal's calculated static permittivity. Bader charges are from critic2, with the smooth valence density summed in the whole density's basins, so they can differ from all-electron ones. The warm-ups start from neutral atoms' density, which in a charged cell draws a harmless warning from VASP's mixer (BRMIX).", "definitions": "A positive shift is to a higher binding energy. It's that between two peaks of one sample, with one Fermi level, in the limit of few defects. A defect that moves the Fermi level also moves all the peaks together, which isn't counted. A charged defect's own potential is counted, with no screening by free carriers or by a nearby defect of the other sign. The initial-state part is from the Kohn–Sham core level in the ground state, and the screening part is the rest, which is negative where the electrons screen the hole better than at the reference. The final state is the one that an SCF with a closed shell reached, and there are no satellites, widths or intensities. Few atoms lie beside a dilute defect, so a shift doesn't show that its peak could be seen. A small v is a vacancy.", "lab_check": "This method missed its lab check, whose mark was a mean miss of 25%. On 36 shifts of a host's atom with one or two known bonds changed, r²SCAN's mean miss was 0.63 eV, or 56% of the measured shifts' mean size (59% in HSE06 and 52% in PBEsol). Of the 34 that were measured at 0.3 eV or more, it gave 33 the right sign and 1 almost no shift, but it gave the smaller shift of Si–H in silicon the wrong sign. All are lines of O, C, Si, Ge or As, so no metal's line was checked, and none was measured at a lone defect in a bulk crystal. They are of the same bond at a surface, at an interface or in a film, where its strain, screening and charge differ. Our shift was too large in 13 of the 14 where our defect was charged (mostly O–H), and too small in 15 of the 22 where it was neutral. On 6 shifts between two forms of a guest, mostly in heavily doped or implanted samples, r²SCAN's mean miss was 2.55 eV (89%), with every sign right. Most of that miss is from two shifts in SiO₂ between forms of opposite charge, which it made about 2.5 times too large.", "known_error": "In our tests in r²SCAN, a cell about twice as large moved 35 shifts at 16 charged defects by a mean 0.02 eV (1.5% of their mean size) and at most 0.08, and 12 shifts at 6 neutral ones by a mean 0.04 eV (6%) and at most 0.15, at a deep defect in silicon. A cutoff of 600 eV with harder PAW files for the light elements moved 20 shifts by a mean 0.01 eV (0.7%). Like atoms' core levels in the perfect cells differ by up to 0.04 eV, and mostly by under 0.01, so a shift of under 0.1 eV means little. Searching 61 defects again, with three times the random moves, found a lower state at 7 of their 183 stable charges (4%).", "notes": ["H has no core level."], "lines": [{"line": "Ge 2p", "atom": "Ge1", "which": "the defect's own Ge", "neighbours_in_r²SCAN": "1 H at 1.66 Å and 4 N at 1.92 to 2.02 Å", "Bader_charge_in_r²SCAN_e": 1.99, "against": "the line of Ge_Ga(+1) in the same crystal", "shift_eV": {"r²SCAN": -0.95, "HSE06": -0.95, "PBEsol": -0.95}, "agreement_between_methods": "The three methods agree on the sign. They span 0.00 eV, or 0% of their mean size.", "parts_in_r²SCAN_eV": {"initial_state": -0.87, "screening": -0.08}, "alignment_and_images_included_in_r²SCAN_eV": -0.32, "reference_sites_in_r²SCAN": [{"neighbours": "4 N at 1.88 to 1.89 Å", "Bader_charge_e": 2.03}]}, {"line": "N 1s", "atom": "N8", "which": "the N whose bonds the defect changes most, or one of several such, which is on or near a site of its own, 2.0 Å from the nearest part of the defect", "neighbours_in_r²SCAN": "3 Ga at 1.98 Å and 1 Ge at 2.02 Å", "Bader_charge_in_r²SCAN_e": -1.59, "against": "the line of N in the perfect crystal", "shift_eV": {"r²SCAN": 0.2, "HSE06": 0.2, "PBEsol": 0.18}, "agreement_between_methods": "The three methods agree on the sign. They span 0.02 eV, or 10% of their mean size.", "parts_in_r²SCAN_eV": {"initial_state": 0.34, "screening": -0.14}, "alignment_and_images_included_in_r²SCAN_eV": 0.0, "reference_sites_in_r²SCAN": [{"neighbours": "4 Ga at 1.95 Å", "Bader_charge_e": -1.61}]}, {"line": "N 1s", "atom": "N11", "which": "of the N at and around the defect, the one with the largest negative initial-state shift, which is on or near a site of its own, 2.4 Å from the nearest part of the defect", "neighbours_in_r²SCAN": "4 Ga at 1.93 to 1.96 Å", "Bader_charge_in_r²SCAN_e": -1.61, "against": "the line of N in the perfect crystal", "shift_eV": {"r²SCAN": -0.23, "HSE06": -0.23, "PBEsol": -0.21}, "agreement_between_methods": "The three methods agree on the sign. They span 0.02 eV, or 9% of their mean size.", "parts_in_r²SCAN_eV": {"initial_state": -0.21, "screening": -0.02}, "alignment_and_images_included_in_r²SCAN_eV": 0.0, "reference_sites_in_r²SCAN": [{"neighbours": "4 Ga at 1.95 Å", "Bader_charge_e": -1.61}]}], "structure_in_r²SCAN": {"shape": "One Ge lies on a 4-fold site of Ga, with 1 H at 1.66 Å and 4 N at 1.92 to 2.02 Å. One H lies between the sites, with 1 Ge at 1.66 Å, 2 Ga at 1.93 to 1.94 Å and 5 N at 2.25 to 2.32 Å. Those two atoms are 1.66 Å apart.", "largest_force_eV_per_Å": 0.03, "triplet_above_the_closed_shell_at_this_structure_and_k_point_eV": 2.86, "nearest_and_most_shifted_atoms": {"columns": "atom, x, y and z (Å from the defect's middle), Bader charge (e), and initial-state shift (eV; Ga 2p, Ge 2p and N 1s) from its own site in the perfect crystal, or for one of the defect's own atoms from its reference", "rows": ["Ge1 0.000 0.773 -0.301 +1.99 -0.87", "H2 0.000 -0.773 0.301 -0.55 –", "N3 -1.635 0.123 -1.071 -1.60 +0.11", "N4 1.638 0.122 -1.069 -1.60 +0.12", "N5 0.000 1.057 1.609 -1.58 +0.27", "Ga6 -1.536 -1.747 -0.352 +1.63 -0.07", "Ga7 1.539 -1.749 -0.353 +1.63 -0.07", "N8 0.002 2.679 -0.957 -1.59 +0.34", "N9 1.621 -1.785 1.615 -1.60 -0.07", "N10 -1.623 -1.785 1.617 -1.60 -0.06", "N11 0.003 -2.741 -1.052 -1.61 -0.21", "Ga12 1.598 0.060 2.232 +1.61 +0.14", "Ga13 -1.597 0.061 2.234 +1.61 +0.14", "Ga14 -0.001 -2.686 2.225 +1.61 +0.00", "Ga15 -3.213 1.006 -0.379 +1.62 +0.02", "Ga16 3.216 1.007 -0.379 +1.62 +0.03", "Ga17 1.584 3.704 -0.360 +1.61 +0.11"]}, "references": {"Ge_Ga(+1)": "One Ge lies on a 4-fold site of Ga, with 4 N at 1.88 to 1.89 Å."}, "primitive_cell_Å": ["3.1839 0.0000 0.0000", "-1.5920 2.7574 0.0000", "0.0000 0.0000 5.1846"], "supercell_matrix": [[3, -1, 1], [-2, -3, 2], [1, -2, -2]], "nearest_image_Å": 12.6}, "run_times": ["r²SCAN relaxation in VASP, with core levels and a triplet's single point, 2 runs (156 to 157 atoms): 1,156 to 1,483 s each on 16 vCPUs (AMD EPYC).", "r²SCAN relaxation of the perfect cell in VASP, with core levels (156 atoms): 701 s on 16 vCPUs (AMD EPYC).", "r²SCAN single point in VASP, and its Bader charges in critic2, 3 runs (156 to 157 atoms): 605 to 867 s each on 16 vCPUs (AMD EPYC, Intel Xeon).", "r²SCAN single points without a core hole and with each, in VASP, from a semilocal warm-up, 3 runs (156 to 157 atoms): 970 to 1,701 s each on 16 vCPUs (AMD EPYC).", "HSE06 single point without a core hole, in VASP, from a semilocal warm-up, 3 runs (156 to 157 atoms): 2,780 to 3,015 s each on 16 vCPUs (AMD EPYC).", "HSE06 single point with a core hole, in VASP, from a semilocal warm-up, 5 runs (156 to 157 atoms): 1,786 to 3,923 s each on 16 vCPUs (AMD EPYC, Intel Xeon).", "PBEsol single points without a core hole and with each, in VASP, from a semilocal warm-up, 3 runs (156 to 157 atoms): 486 to 1,139 s each on 16 vCPUs (AMD EPYC).", "PBEsol single point without a core hole, in VASP, from a semilocal warm-up (156 atoms): 181 s on 16 vCPUs (Intel Xeon)."]}